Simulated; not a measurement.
{"formula": "SiSe2", "space_group": "P2_1/c", "property": "spin–orbit splittings at the band edges", "method": {"name": "r²SCAN with spin–orbit coupling", "program": "dft", "known_error": "In our tests on 11 semiconductors with no atom heavier than tellurium, r²SCAN's split-off energies were typically 5% under the measured ones (in Carrier and Wei, arXiv:cond-mat/0403409), while its gaps are usually too narrow, and its spin splittings have had only one test against measurement (Sakano et al., arXiv:1205.3005)."}, "notes": ["The bands, and so the gap, were made self-consistent with spin–orbit coupling, with no atom moved.", "The crystal has an inversion, which with time reversal keeps every level twofold, so no band's spins are split.", "Coordinates of k are in the reciprocal axes of the conventional cell.", "The remaining notes are on the crystal's structure and ground state.", "The gap in r²SCAN+rVV10 is typically 20 to 30% too narrow, by our tests."], "structure": {"cell": {"a": 6.303, "b": 16.983, "c": 6.173, "beta": 100.23}, "sites": [["Si", "4e", 0.1231, 0.0644, 0.1221], ["Si", "4e", 0.3649, 0.1951, 0.3578], ["Se", "4e", 0.0084, 0.0488, 0.7525], ["Se", "4e", -0.0024, 0.681, 0.2583], ["Se", "4e", 0.4929, 0.1918, 0.7288], ["Se", "4e", 0.4856, 0.0778, 0.2434]], "relaxed_in": "r²SCAN+rVV10", "starting_structure": "a calculated one from the Materials Cloud three-dimensional crystals database, as copied in the data set Massive Atomic Diversity"}, "values": {"r²SCAN_gap_without_the_coupling_eV": 2.67, "r²SCAN_gap_with_the_coupling_eV": 2.66, "valence_top_at": "near k = (0.4, 0, −0.47)", "conduction_bottom_at": "near k = (0.38, 0, −0.5)", "valence_spin_splitting_meV": 0, "valence_spin_splitting_coefficient_α_eV_Å": 0, "conduction_spin_splitting_meV": 0, "conduction_spin_splitting_coefficient_α_eV_Å": 0}, "measured": ["Measured on SiSe2 (phase not stated): band gap 2.4 eV."], "ground_state": {"method": "r²SCAN+rVV10", "program": "dft", "energy_above_hull_meV_per_atom": 0, "magnetic_order": "none"}, "notes_on_the_results": {"notes": ["Without the coupling, neither edge is a threefold level that lies clear of the other bands, so no split-off energy is given."]}, "run_times": {"this_property": ["r²SCAN single point (24 atoms, 16 k-points): 18 s on 4 vCPUs (AMD EPYC).", "r²SCAN single point (24 atoms, 64 k-points): 23 s on 16 vCPUs (AMD EPYC).", "r²SCAN single point with band energies, 3 runs (24 atoms, 16 k-points): from 13 s (bands at 30 k-points) to 45 s (bands at 63 k-points) on 16 vCPUs, summing to 75 s.", "r²SCAN+SOC single point with band energies (24 atoms, 16 k-points, with a search for the band edges): 47 min on 16 vCPUs (Intel Xeon).", "Together these used 13 vCPU-hours."]}}